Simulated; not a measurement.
{"formula": "Sc2Se2S", "space_group": "C2/m", "property": "point defect", "of": {"defect": "interstitial S"}, "method": {"name": "HSE06 supercell at one k-point, with the atoms held where r²SCAN left them after a search in PBEsol, and corrected for its size", "program": "VASP 6.6.1, with our DFT code for the band gap and the permittivities, and pydefect 0.10.1 for the correction"}, "notes": ["Charges from 0 to −2 were calculated, in a supercell of 50 atoms whose images lie 10.5 Å apart. There, at one mean-value k-point, away from Γ, VASP relaxed nine defect structures with PBEsol, and then, with r²SCAN, the best at each charge that the defect held. A relaxation stops, often at its first step in the second functional, once it is predicted to gain under 4 meV more in the first or 8 meV in the second, and that gain is counted. One that runs out of steps may have up to 50 meV left. The size correction (after Kumagai and Oba) uses a static permittivity of 21 to 25 by axis.", "VASP then ran HSE06 on one of the defect's structures and on the perfect cell, with the atoms held. Those are the states that were stable in r²SCAN or might become so, and the hybrid hasn't tested any other charge. The valence-band top is the perfect cell's highest level, moved by r²SCAN's step from its k-point to the true top, and the gap of 1.5 eV is HSE06's by our DFT code.", "Only its likeliest places were calculated, so a lower one may have been missed. Only the nearest neighbours are listed, so longer bonds may be left out."], "structure": {"cell": {"a": 6.524, "b": 11.458, "c": 6.487, "beta": 107.19}, "sites": [["Sc", "2a", 0, 0, 0], ["Sc", "2d", 0, 0.5, 0.5], ["Sc", "4g", 0, 0.3376, 0], ["Se", "8j", 0.2422, 0.164, 0.252], ["S", "4i", 0.2746, 0, 0.7685]], "relaxed_in": "r²SCAN", "starting_structure": "a calculated one, made by putting other elements into a structure from the Materials Project or the Crystallography Open Database and relaxing it with the learned potential PET-OMat"}, "values": {"host_band_gap_eV": 1.53, "stable_charges": [0], "further_charges_may_be_stable": true, "transition_levels": []}, "ground_state": {"method": "r²SCAN", "program": "our DFT code", "energy_above_hull_meV_per_atom": 8, "magnetic_order": "none"}, "notes_on_the_results": {"notes": ["The defect is neutral at every Fermi level, with no level found in the gap. No positive state was found to be stable in the gap. No negative state was found to be stable in the gap.", "Counting from the valence-band top, the study from r²SCAN's energies, in the same gap, has no level in the gap.", "At a charge of 0, it has 1 S at 2.15 Å and 1 Sc at 2.52 Å, and one S atom has moved 1.2 Å away from it.", "No run was made at a positive charge, since the search stops where PBEsol shows no level of the defect's own for more holes, so such a state isn't ruled out.", "The remaining notes are on the crystal's structure and ground state.", "At its size, the gap in r²SCAN is typically 20 to 40% too narrow, by our tests, and can be under half the real one."], "on_the_method": {"known_error": "This sort of defect wasn't checked systematically, but donors' levels deeper than 0.1 eV were 0.3 eV from measured ones on average, and anion vacancies' 0.5 eV."}}, "run_times": {"this_property": ["Our DFT code, r²SCAN single point (10 atoms, 36 k-points): 5 s on 4 vCPUs (AMD EPYC 9R45).", "Our DFT code, HSE06 single point with band energies (10 atoms, 80 k-points, bands at 2 k-points): 2.6 min on 16 vCPUs (Intel Xeon).", "Our DFT code, r²SCAN single point with band energies (10 atoms, 100 k-points, bands at 4 k-points): 13 s on 4 vCPUs (Intel Xeon 6975P-C).", "Our DFT code, r²SCAN DFPT Γ-point phonons, permittivity and Born charges with their ground state (10 atoms, 80 k-points, further k-points of its own for the field's response): 3.5 min on 4 vCPUs (Intel Xeon Gold 6455B).", "pydefect, finite-size charge corrections, 5 runs: 2 to 3 s each on 4 vCPUs (AMD EPYC), summing to 12 s.", "Its runs, timed or not, include those on the perfect crystal, and the semilocal search for the defect's structures."]}}